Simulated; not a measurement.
{"material": "amorphous Si₁O₀.₈N₀.₈ on Si", "family": "amorphous insulators on silicon, germanium and other cubic channels", "design": {"channel": "Si", "host": "Si", "guest": null, "share": 0.5, "nitrogen": 0.5}, "what": "one periodic stack of amorphous Si₁O₀.₈N₀.₈ and Si(001), with two interfaces", "formula": "N50O49Si142", "method": "A stack is periodic, with two abrupt interfaces on Si(001), and has no native oxide, interlayer, hydrogen or fixed charge. The insulator has just enough extra anions to take the electrons of the faces' cut bonds. The insulator was melted and quenched between the faces by the learned potential PET-MAD, with every mass set to 25 u, under restraints that keep the channel whole, its back bonds free of anions, the anions apart and the film unpolarised. Then r²SCAN relaxed it for up to about eight steps at one k-point, with the channel's inner planes held, and lined up the two sides by the potentials at their atoms. The insulator's edges are medians over 5 cells of the glass alone, which PET-MAD quenched and r²SCAN relaxed. They are from PBE0 with 1/ε∞ of exact exchange, in one snapshot of PET-MAD's zero-point and 300 K vibrations. The channel's edges are HSE06's at r²SCAN's lattice, with the valence edge raised as spin–orbit coupling raises r²SCAN's. The code is our DFT code, but for the channel's lattice and spin–orbit shift and the glass's ε∞, which are VASP's.", "check_against_measurements": {"summary": "This method failed its check, against internal photoemission from one group on 12 channels and photoemission from seven groups on silicon. Between channels, a change in the insulator's conduction edge over the channel's valence edge was 0.68 eV off (root mean square), where 0.5 was allowed and predicting no change gives 0.70. A change of insulator was 0.69 eV off for electrons, against 0.64, and 0.87 for holes, against 0.92. Without silica, both were about twice as far off as predicting no change. Against internal photoemission, the conduction edges of insulators other than silica lay 0.5 eV too low on silicon, on average, and 0.5 eV too high on germanium. Barriers for holes were 0.7 eV too high on average, and Al₂O₃'s and HfO₂'s on silicon 0.9 to 2.3 eV too high. Nine of the alloy channels weren't compared, SiGe among them. The channel's gap, which the barrier for electrons subtracts, is unchecked, as are the density, the permittivity and the bonds.", "properties": {}}, "caveats": ["The potential feels no long-range field, and it sets where the ions near the interface end up, and so the interface's dipole. Melting eight pairs again in r²SCAN moved their mean barriers by up to 0.7 eV, and the standard errors leave that out.", "A stack has a gap if r²SCAN gives it over 0.3 eV at its one k-point. The others are averaged in, and the mean is unsound if they are the majority.", "By our own rule, a cell is partly crystallised if its cations' strongest Bragg peak is over half a perfect crystal's. Glassy ones have 0.15 to 0.4 of it, and some lie between.", "The hybrid's gaps of these glasses can miss those of real films by about 2 eV either way. Silica's is 9.9 eV against a measured 8.9 (Afanas'ev and Stesmans, 2000)."], "against_photoemission": "This very pair wasn't compared. In the check's SiO₂ on Si, the insulator's conduction edge over the channel's valence edge is 0.11 eV below the median of 3 series of measurements (whose values span 0.2 eV), and the barrier for holes is 1.13 eV above the median of 5 series of measurements (whose values span 0.5 eV). Nitrogen moves the valence edge, and this design may miss by another amount.", "this_stack": {"electron_barrier_ev": null, "hole_barrier_ev": null, "r2scan_gap_at_one_k_point_ev": 0.104}, "mean_of_all_stacks": {"electron_barrier_ev": null, "hole_barrier_ev": null, "percent_with_a_gap": 20.0}, "partly_crystallised": false, "strongest_bragg_peak_of_the_cations": 0.175, "mean_atom_of_the_channel_faces": {"bonds_to_insulator_anions": 1.812, "bonds_to_insulator_cations": 0.188, "bonds_along_the_face": 0.0, "share_with_under_four_bonds": 0.25}, "largest_force_left_ev_angstrom": 0.265, "quench_ps": 13.8, "structure_from_learned_potential": {"lattice_angstrom": [[10.88, 0.0, 0.0], [0.0, 10.88, 0.0], [0.0, 0.0, 32.697]], "sites_fractional": [["Si", 0.0516, 0.0539, 0.4051], ["Si", 0.2619, 0.2524, 0.4052], ["Si", 0.9829, 0.4788, 0.4165], ["Si", 0.2515, 0.7547, 0.4044], ["Si", 0.4656, 0.9379, 0.4276], ["Si", 0.7748, 0.2926, 0.4138], ["Si", 0.4554, 0.4595, 0.4167], ["Si", 0.7676, 0.7411, 0.4339], ["Si", 0.1228, 0.378, 0.3707], ["Si", 0.3921, 0.1086, 0.377], ["Si", 0.1194, 0.8828, 0.3693], ["Si", 0.3753, 0.6135, 0.3711], ["Si", 0.6149, 0.3733, 0.3759], ["Si", 0.8739, 0.1359, 0.3773], ["Si", 0.6375, 0.8723, 0.3839], ["Si", 0.8677, 0.6243, 0.3794], ["Si", 0.0001, 0.2502, 0.3315], ["Si", 0.2565, 0.005, 0.332], ["Si", 0.9897, 0.7472, 0.3339], ["Si", 0.2475, 0.4996, 0.3299], ["Si", 0.5006, 0.2431, 0.3333], ["Si", 0.7477, 0.0004, 0.3367], ["Si", 0.5098, 0.7508, 0.3361], ["Si", 0.7477, 0.5009, 0.3346], ["Si", 0.125, 0.125, 0.2911], ["Si", 0.375, 0.375, 0.2911], ["Si", 0.125, 0.625, 0.2911], ["Si", 0.375, 0.875, 0.2911], ["Si", 0.625, 0.125, 0.2911], ["Si", 0.875, 0.375, 0.2911], ["Si", 0.625, 0.625, 0.2911], ["Si", 0.875, 0.875, 0.2911], ["Si", 0.0, 0.0, 0.2496], ["Si", 0.25, 0.25, 0.2496], ["Si", 0.0, 0.5, 0.2496], ["Si", 0.25, 0.75, 0.2496], ["Si", 0.5, 0.0, 0.2496], ["Si", 0.75, 0.25, 0.2496], ["Si", 0.5, 0.5, 0.2496], ["Si", 0.75, 0.75, 0.2496], ["Si", 0.125, 0.375, 0.208], ["Si", 0.375, 0.125, 0.208], ["Si", 0.125, 0.875, 0.208], ["Si", 0.375, 0.625, 0.208], ["Si", 0.625, 0.375, 0.208], ["Si", 0.875, 0.125, 0.208], ["Si", 0.625, 0.875, 0.208], ["Si", 0.875, 0.625, 0.208], ["Si", 0.0, 0.25, 0.1664], ["Si", 0.25, 0.0, 0.1664], ["Si", 0.0, 0.75, 0.1664], ["Si", 0.25, 0.5, 0.1664], ["Si", 0.5, 0.25, 0.1664], ["Si", 0.75, 0.0, 0.1664], ["Si", 0.5, 0.75, 0.1664], ["Si", 0.75, 0.5, 0.1664], ["Si", 0.125, 0.125, 0.1248], ["Si", 0.375, 0.375, 0.1248], ["Si", 0.125, 0.625, 0.1248], ["Si", 0.375, 0.875, 0.1248], ["Si", 0.625, 0.125, 0.1248], ["Si", 0.875, 0.375, 0.1248], ["Si", 0.625, 0.625, 0.1248], ["Si", 0.875, 0.875, 0.1248], ["Si", 0.001, 0.0031, 0.0828], ["Si", 0.2448, 0.2512, 0.0831], ["Si", 0.0082, 0.4965, 0.0839], ["Si", 0.2501, 0.7494, 0.0803], ["Si", 0.4995, 0.002, 0.0846], ["Si", 0.7451, 0.2538, 0.0817], ["Si", 0.5014, 0.5057, 0.0826], ["Si", 0.7545, 0.7469, 0.083], ["Si", 0.1285, 0.3781, 0.0386], ["Si", 0.3763, 0.1285, 0.0443], ["Si", 0.1264, 0.8848, 0.0394], ["Si", 0.3852, 0.63, 0.0381], ["Si", 0.631, 0.3924, 0.0392], ["Si", 0.8751, 0.1295, 0.041], ["Si", 0.621, 0.8739, 0.0439], ["Si", 0.901, 0.6349, 0.0435], ["Si", 0.9754, 0.2742, 0.9985], ["Si", 0.2785, 0.9857, 0.0008], ["Si", 0.9941, 0.7776, 0.9951], ["Si", 0.2817, 0.482, 0.9973], ["Si", 0.4844, 0.2711, 0.0048], ["Si", 0.7791, 0.9615, 0.0091], ["Si", 0.4978, 0.7759, 0.9949], ["Si", 0.7897, 0.508, 0.0016], ["O", 0.4826, 0.7327, 0.6042], ["O", 0.2694, 0.8438, 0.9041], ["O", 0.5431, 0.1886, 0.9685], ["O", 0.0169, 0.4255, 0.9201], ["O", 0.6206, 0.6361, 0.6617], ["Si", 0.042, 0.3159, 0.8864], ["Si", 0.2801, 0.5452, 0.9087], ["N", 0.3734, 0.2561, 0.7549], ["O", 0.1092, 0.255, 0.6288], ["Si", 0.5769, 0.5401, 0.6971], ["N", 0.3534, 0.3461, 0.4378], ["N", 0.2425, 0.0372, 0.9509], ["N", 0.197, 0.6778, 0.6638], ["Si", 0.8789, 0.4651, 0.9338], ["O", 0.8845, 0.9703, 0.8361], ["O", 0.1199, 0.4232, 0.5708], ["Si", 0.7741, 0.0373, 0.8101], ["N", 0.0078, 0.6205, 0.6047], ["Si", 0.9037, 0.1226, 0.6925], ["O", 0.7467, 0.9743, 0.596], ["O", 0.207, 0.2773, 0.4998], ["N", 0.4141, 0.015, 0.7942], ["O", 0.0671, 0.3951, 0.8472], ["Si", 0.8486, 0.2904, 0.768], ["N", 0.8462, 0.84, 0.9833], ["Si", 0.541, 0.6855, 0.9042], ["O", 0.416, 0.2271, 0.9031], ["Si", 0.6155, 0.4667, 0.7827], ["Si", 0.3869, 0.982, 0.5163], ["Si", 0.3225, 0.1351, 0.7881], ["Si", 0.0761, 0.4412, 0.8002], ["N", 0.8744, 0.7335, 0.469], ["Si", 0.2571, 0.5407, 0.6778], ["N", 0.4974, 0.9361, 0.4812], ["O", 0.5885, 0.566, 0.7446], ["Si", 0.2066, 0.5909, 0.7623], ["Si", 0.0282, 0.6628, 0.8436], ["O", 0.152, 0.9024, 0.7103], ["N", 0.7916, 0.0014, 0.6889], ["N", 0.0946, 0.7118, 0.5122], ["O", 0.4823, 0.4369, 0.8023], ["O", 0.5348, 0.8028, 0.8738], ["N", 0.0704, 0.6094, 0.798], ["O", 0.9115, 0.3683, 0.6004], ["N", 0.2766, 0.7122, 0.7447], ["Si", 0.2423, 0.7847, 0.7018], ["O", 0.0353, 0.178, 0.9652], ["N", 0.3471, 0.8466, 0.4266], ["N", 0.1113, 0.8247, 0.5929], ["Si", 0.5014, 0.6131, 0.6318], ["O", 0.7043, 0.5272, 0.8166], ["O", 0.1946, 0.4967, 0.7191], ["O", 0.6585, 0.8573, 0.5325], ["Si", 0.4409, 0.5548, 0.4993], ["O", 0.548, 0.9411, 0.6926], ["N", 0.8824, 0.7973, 0.5535], ["O", 0.0404, 0.088, 0.4953], ["Si", 0.7801, 0.2653, 0.8906], ["N", 0.6469, 0.9981, 0.8401], ["Si", 0.2976, 0.2709, 0.8774], ["Si", 0.981, 0.487, 0.5773], ["N", 0.9103, 0.5315, 0.5306], ["N", 0.2342, 0.5497, 0.956], ["Si", 0.9727, 0.2311, 0.61], ["Si", 0.9321, 0.1439, 0.5238], ["Si", 0.1848, 0.7798, 0.5488], ["N", 0.5493, 0.2536, 0.5988], ["N", 0.6963, 0.3506, 0.7632], ["Si", 0.5719, 0.8028, 0.497], ["N", 0.2851, 0.5375, 0.4885], ["Si", 0.6552, 0.024, 0.7137], ["Si", 0.7603, 0.5417, 0.8612], ["N", 0.9016, 0.1279, 0.64], ["O", 0.4143, 0.6133, 0.9027], ["Si", 0.3968, 0.7338, 0.5628], ["Si", 0.1502, 0.6072, 0.4764], ["Si", 0.4526, 0.3654, 0.5722], ["N", 0.048, 0.4904, 0.465], ["O", 0.1915, 0.0855, 0.7694], ["O", 0.2921, 0.4193, 0.8836], ["O", 0.1558, 0.6747, 0.4322], ["O", 0.9205, 0.2242, 0.8852], ["Si", 0.159, 0.6816, 0.6139], ["Si", 0.68, 0.2874, 0.7156], ["Si", 0.5316, 0.3463, 0.6417], ["Si", 0.3535, 0.362, 0.7932], ["N", 0.5947, 0.7378, 0.9527], ["O", 0.0716, 0.763, 0.9516], ["Si", 0.3096, 0.3796, 0.4884], ["Si", 0.5333, 0.1524, 0.9201], ["N", 0.1584, 0.2149, 0.8963], ["Si", 0.7803, 0.9196, 0.5505], ["Si", 0.3578, 0.9384, 0.931], ["O", 0.2401, 0.4529, 0.6388], ["Si", 0.42, 0.2036, 0.7094], ["N", 0.6733, 0.1731, 0.9007], ["O", 0.1673, 0.6338, 0.8839], ["O", 0.4217, 0.5669, 0.6775], ["N", 0.8675, 0.3818, 0.9791], ["N", 0.858, 0.3976, 0.4406], ["Si", 0.5565, 0.9934, 0.7983], ["Si", 0.1707, 0.1428, 0.4808], ["Si", 0.1768, 0.0452, 0.7216], ["N", 0.4373, 0.408, 0.5226], ["Si", 0.8292, 0.9845, 0.6376], ["O", 0.9039, 0.2846, 0.5089], ["Si", 0.2016, 0.348, 0.6053], ["O", 0.6331, 0.7353, 0.4581], ["O", 0.9039, 0.8533, 0.6355], ["N", 0.7844, 0.4184, 0.8928], ["N", 0.3254, 0.2728, 0.5856], ["Si", 0.1114, 0.1019, 0.9298], ["N", 0.3851, 0.8791, 0.9795], ["N", 0.1522, 0.1541, 0.4292], ["N", 0.3145, 0.2441, 0.827], ["N", 0.322, 0.8605, 0.5422], ["N", 0.4879, 0.6853, 0.5222], ["N", 0.6271, 0.3982, 0.6813], ["O", 0.8958, 0.6051, 0.8584], ["O", 0.5152, 0.5272, 0.4568], ["N", 0.4988, 0.9978, 0.913], ["Si", 0.9309, 0.697, 0.5143], ["Si", 0.7581, 0.7562, 0.9465], ["Si", 0.9621, 0.7757, 0.5979], ["N", 0.771, 0.8643, 0.9039], ["O", 0.8235, 0.0414, 0.5235], ["O", 0.3819, 0.369, 0.9888], ["N", 0.6812, 0.9962, 0.7662], ["O", 0.4437, 0.0769, 0.5497], ["N", 0.58, 0.1668, 0.7094], ["Si", 0.9239, 0.4243, 0.4905], ["N", 0.236, 0.4623, 0.7921], ["N", 0.4969, 0.4732, 0.609], ["O", 0.0443, 0.1075, 0.7087], ["Si", 0.4305, 0.1475, 0.5933], ["O", 0.8243, 0.1752, 0.8024], ["N", 0.3243, 0.0792, 0.7], ["Si", 0.1382, 0.7707, 0.9068], ["N", 0.0271, 0.8005, 0.8705], ["O", 0.4147, 0.2979, 0.67], ["Si", 0.9183, 0.9136, 0.881], ["O", 0.2796, 0.0513, 0.4916], ["N", 0.8291, 0.2342, 0.718], ["O", 0.0096, 0.0013, 0.9106], ["O", 0.3516, 0.8436, 0.6728], ["Si", 0.6195, 0.9233, 0.885], ["O", 0.6596, 0.6156, 0.887], ["N", 0.266, 0.6577, 0.5753], ["O", 0.4268, 0.0416, 0.6279], ["N", 0.8161, 0.6001, 0.9536], ["N", 0.9705, 0.3717, 0.7742], ["Si", 0.4133, 0.9758, 0.6728], ["O", 0.992, 0.1553, 0.568]]}, "structure_after_r2scan": {"lattice_angstrom": [[10.88, 0.0, 0.0], [0.0, 10.88, 0.0], [0.0, 0.0, 32.697]], "sites_fractional": [["Si", 0.0415, 0.0606, 0.4024], ["Si", 0.258, 0.2528, 0.4055], ["Si", 0.973, 0.474, 0.4168], ["Si", 0.2459, 0.7566, 0.4033], ["Si", 0.4645, 0.9463, 0.4265], ["Si", 0.7521, 0.277, 0.4234], ["Si", 0.4548, 0.4566, 0.417], ["Si", 0.757, 0.7387, 0.4338], ["Si", 0.1186, 0.3784, 0.3706], ["Si", 0.3891, 0.1117, 0.3752], ["Si", 0.1138, 0.8868, 0.3682], ["Si", 0.3723, 0.6111, 0.3724], ["Si", 0.6177, 0.3715, 0.3768], ["Si", 0.8597, 0.1416, 0.3793], ["Si", 0.6336, 0.8741, 0.3816], ["Si", 0.8652, 0.6241, 0.3784], ["Si", 0.9974, 0.2454, 0.3329], ["Si", 0.2553, 0.0028, 0.3315], ["Si", 0.9889, 0.7467, 0.3333], ["Si", 0.2463, 0.4987, 0.3301], ["Si", 0.5025, 0.2459, 0.3331], ["Si", 0.7488, 0.0013, 0.3359], ["Si", 0.5053, 0.7481, 0.3363], ["Si", 0.7439, 0.4998, 0.3345], ["Si", 0.125, 0.125, 0.2911], ["Si", 0.375, 0.375, 0.2911], ["Si", 0.125, 0.625, 0.2911], ["Si", 0.375, 0.875, 0.2911], ["Si", 0.625, 0.125, 0.2911], ["Si", 0.875, 0.375, 0.2911], ["Si", 0.625, 0.625, 0.2911], ["Si", 0.875, 0.875, 0.2911], ["Si", 0.0, 0.0, 0.2496], ["Si", 0.25, 0.25, 0.2496], ["Si", 0.0, 0.5, 0.2496], ["Si", 0.25, 0.75, 0.2496], ["Si", 0.5, 0.0, 0.2496], ["Si", 0.75, 0.25, 0.2496], ["Si", 0.5, 0.5, 0.2496], ["Si", 0.75, 0.75, 0.2496], ["Si", 0.125, 0.375, 0.208], ["Si", 0.375, 0.125, 0.208], ["Si", 0.125, 0.875, 0.208], ["Si", 0.375, 0.625, 0.208], ["Si", 0.625, 0.375, 0.208], ["Si", 0.875, 0.125, 0.208], ["Si", 0.625, 0.875, 0.208], ["Si", 0.875, 0.625, 0.208], ["Si", 0.0, 0.25, 0.1664], ["Si", 0.25, 0.0, 0.1664], ["Si", 0.0, 0.75, 0.1664], ["Si", 0.25, 0.5, 0.1664], ["Si", 0.5, 0.25, 0.1664], ["Si", 0.75, 0.0, 0.1664], ["Si", 0.5, 0.75, 0.1664], ["Si", 0.75, 0.5, 0.1664], ["Si", 0.125, 0.125, 0.1248], ["Si", 0.375, 0.375, 0.1248], ["Si", 0.125, 0.625, 0.1248], ["Si", 0.375, 0.875, 0.1248], ["Si", 0.625, 0.125, 0.1248], ["Si", 0.875, 0.375, 0.1248], ["Si", 0.625, 0.625, 0.1248], ["Si", 0.875, 0.875, 0.1248], ["Si", 0.0014, 0.0008, 0.0831], ["Si", 0.2455, 0.2486, 0.0833], ["Si", 0.009, 0.4943, 0.0838], ["Si", 0.2501, 0.748, 0.0807], ["Si", 0.4986, 0.0022, 0.0849], ["Si", 0.7444, 0.2531, 0.0822], ["Si", 0.5004, 0.5047, 0.0827], ["Si", 0.7564, 0.7467, 0.0829], ["Si", 0.1248, 0.3701, 0.0389], ["Si", 0.3742, 0.1242, 0.0437], ["Si", 0.1226, 0.8794, 0.0392], ["Si", 0.3796, 0.6244, 0.0381], ["Si", 0.6272, 0.3875, 0.0392], ["Si", 0.8725, 0.1257, 0.0421], ["Si", 0.6146, 0.87, 0.0444], ["Si", 0.8985, 0.6303, 0.0431], ["Si", 0.9704, 0.267, 0.9986], ["Si", 0.2727, 0.9815, 0.0008], ["Si", 0.9928, 0.7713, 0.9934], ["Si", 0.276, 0.4726, 0.9987], ["Si", 0.4823, 0.266, 0.0039], ["Si", 0.7798, 0.9516, 0.012], ["Si", 0.4896, 0.7712, 0.9961], ["Si", 0.7853, 0.5012, 0.0026], ["O", 0.4694, 0.7265, 0.6046], ["O", 0.2599, 0.8434, 0.9029], ["O", 0.5405, 0.1866, 0.9667], ["O", 0.0071, 0.4178, 0.9202], ["O", 0.6038, 0.6291, 0.6628], ["Si", 0.0325, 0.3094, 0.8863], ["Si", 0.2722, 0.5355, 0.9116], ["N", 0.3516, 0.2469, 0.7543], ["O", 0.0933, 0.25, 0.628], ["Si", 0.5596, 0.5324, 0.6978], ["N", 0.3491, 0.345, 0.4378], ["N", 0.2339, 0.0321, 0.9512], ["N", 0.1786, 0.6706, 0.6635], ["Si", 0.8704, 0.457, 0.9343], ["O", 0.8709, 0.9574, 0.8355], ["O", 0.1038, 0.4183, 0.5699], ["Si", 0.7578, 0.0239, 0.8103], ["N", 0.992, 0.6171, 0.6039], ["Si", 0.884, 0.1173, 0.6929], ["O", 0.7326, 0.9722, 0.5949], ["O", 0.1995, 0.2737, 0.4988], ["N", 0.3981, 0.0084, 0.7946], ["O", 0.0568, 0.3921, 0.8479], ["Si", 0.8251, 0.2811, 0.7699], ["N", 0.8424, 0.8339, 0.9836], ["Si", 0.5324, 0.6759, 0.9081], ["O", 0.4046, 0.2137, 0.9018], ["Si", 0.5916, 0.4574, 0.7832], ["Si", 0.37, 0.9779, 0.5158], ["Si", 0.3045, 0.1265, 0.7881], ["Si", 0.055, 0.4353, 0.8008], ["N", 0.862, 0.7232, 0.4686], ["Si", 0.2398, 0.534, 0.6768], ["N", 0.4771, 0.9289, 0.4801], ["O", 0.5728, 0.5586, 0.7453], ["Si", 0.1867, 0.5809, 0.7601], ["Si", 0.9948, 0.6667, 0.8371], ["O", 0.1332, 0.8937, 0.7102], ["N", 0.7713, 0.9972, 0.688], ["N", 0.0822, 0.7084, 0.5128], ["O", 0.4557, 0.4312, 0.8003], ["O", 0.5219, 0.7904, 0.8769], ["N", 0.0506, 0.6037, 0.7955], ["O", 0.8959, 0.3638, 0.5998], ["N", 0.2596, 0.7016, 0.7435], ["Si", 0.2241, 0.7769, 0.7012], ["O", 0.0233, 0.1703, 0.9644], ["N", 0.3522, 0.8582, 0.4123], ["N", 0.0963, 0.8211, 0.5931], ["Si", 0.4864, 0.6065, 0.6323], ["O", 0.6706, 0.5166, 0.8196], ["O", 0.1746, 0.4874, 0.7174], ["O", 0.6446, 0.8585, 0.531], ["Si", 0.4323, 0.5505, 0.4999], ["O", 0.5287, 0.9341, 0.6918], ["N", 0.8681, 0.7944, 0.5527], ["O", 0.0264, 0.0904, 0.4937], ["Si", 0.7709, 0.2584, 0.888], ["N", 0.6327, 0.9793, 0.8399], ["Si", 0.2867, 0.2643, 0.8775], ["Si", 0.9656, 0.4827, 0.577], ["N", 0.8975, 0.5288, 0.5302], ["N", 0.2183, 0.5345, 0.9581], ["Si", 0.9565, 0.2264, 0.6096], ["Si", 0.9181, 0.1426, 0.523], ["Si", 0.1714, 0.7771, 0.5495], ["N", 0.5322, 0.2466, 0.5994], ["N", 0.6727, 0.3397, 0.7648], ["Si", 0.558, 0.8001, 0.4964], ["N", 0.2765, 0.534, 0.4886], ["Si", 0.6356, 0.0161, 0.7135], ["Si", 0.7406, 0.5334, 0.8616], ["N", 0.8843, 0.1252, 0.6403], ["O", 0.4117, 0.5969, 0.91], ["Si", 0.3838, 0.729, 0.5632], ["Si", 0.1423, 0.6066, 0.4772], ["Si", 0.4392, 0.3603, 0.5727], ["N", 0.0397, 0.4923, 0.4647], ["O", 0.1741, 0.0741, 0.7694], ["O", 0.2862, 0.4116, 0.8846], ["O", 0.1583, 0.6881, 0.436], ["O", 0.9115, 0.2173, 0.8839], ["Si", 0.1429, 0.6765, 0.6135], ["Si", 0.6594, 0.2784, 0.7168], ["Si", 0.5143, 0.3386, 0.6425], ["Si", 0.3296, 0.3532, 0.7922], ["N", 0.5892, 0.7323, 0.9553], ["O", 0.0642, 0.7582, 0.9492], ["Si", 0.3024, 0.3765, 0.4882], ["Si", 0.5254, 0.1454, 0.9187], ["N", 0.1482, 0.2084, 0.8964], ["Si", 0.7674, 0.9177, 0.5496], ["Si", 0.3484, 0.9329, 0.9308], ["O", 0.2243, 0.4482, 0.6373], ["Si", 0.4001, 0.1952, 0.709], ["N", 0.6614, 0.1676, 0.8965], ["O", 0.1769, 0.6273, 0.8857], ["O", 0.404, 0.5595, 0.6776], ["N", 0.8624, 0.3751, 0.98], ["N", 0.8517, 0.3951, 0.4407], ["Si", 0.54, 0.9849, 0.7987], ["Si", 0.1583, 0.1412, 0.4796], ["Si", 0.1578, 0.0368, 0.7213], ["N", 0.4277, 0.4038, 0.5231], ["Si", 0.8128, 0.981, 0.6371], ["O", 0.893, 0.2849, 0.5098], ["Si", 0.1854, 0.3423, 0.6043], ["O", 0.621, 0.7386, 0.4567], ["O", 0.8876, 0.85, 0.6349], ["N", 0.7768, 0.4121, 0.8924], ["N", 0.3095, 0.2679, 0.5848], ["Si", 0.1023, 0.0948, 0.9296], ["N", 0.3771, 0.8735, 0.9796], ["N", 0.1464, 0.1546, 0.4278], ["N", 0.296, 0.2368, 0.8266], ["N", 0.3096, 0.8555, 0.5419], ["N", 0.4768, 0.6829, 0.5222], ["N", 0.6084, 0.3902, 0.6824], ["O", 0.8679, 0.6076, 0.853], ["O", 0.5099, 0.5249, 0.4579], ["N", 0.4922, 0.9902, 0.9138], ["Si", 0.9192, 0.6914, 0.5145], ["Si", 0.7509, 0.7477, 0.9472], ["Si", 0.947, 0.7727, 0.5973], ["N", 0.7624, 0.8552, 0.9045], ["O", 0.8109, 0.0381, 0.5222], ["O", 0.3795, 0.3639, 0.9884], ["N", 0.6635, 0.9869, 0.7659], ["O", 0.4269, 0.0747, 0.5484], ["N", 0.5601, 0.1585, 0.7093], ["Si", 0.9142, 0.4229, 0.4899], ["N", 0.2123, 0.4533, 0.7902], ["N", 0.4826, 0.4669, 0.6097], ["O", 0.0245, 0.0992, 0.7091], ["Si", 0.4131, 0.1418, 0.5928], ["O", 0.8046, 0.1639, 0.8036], ["N", 0.3049, 0.0706, 0.6993], ["Si", 0.1342, 0.7594, 0.9042], ["N", 0.0167, 0.7895, 0.869], ["O", 0.3957, 0.2911, 0.67], ["Si", 0.908, 0.905, 0.8811], ["O", 0.2608, 0.0418, 0.4904], ["N", 0.8089, 0.2263, 0.7196], ["O", 0.001, 0.9938, 0.9094], ["O", 0.3323, 0.8361, 0.6719], ["Si", 0.6084, 0.9111, 0.8861], ["O", 0.6528, 0.6096, 0.8909], ["N", 0.2522, 0.6544, 0.5753], ["O", 0.4069, 0.0333, 0.6266], ["N", 0.81, 0.5924, 0.9546], ["N", 0.9416, 0.3682, 0.7779], ["Si", 0.394, 0.9683, 0.6718], ["O", 0.9756, 0.1489, 0.5678]]}, "definitions": "The barrier for holes is the channel's valence edge less the insulator's, and that for electrons is the insulator's conduction edge less the channel's. By our own rule, the glass's valence edge passes over one filled level for every 20 anions, which in oxides usually puts it 0.2 to 0.7 eV under the highest, and with nitrogen can put it further. Its conduction edge passes over up to as many empty levels that are spread over fewer than ten atoms.", "notes_on_the_results": {"why_null": "Most of this design's stacks have no gap, so charge can cross their interfaces and pin the line-up. The mean barriers are left null, as are those of each stack with no gap."}, "run_times": ["r²SCAN and HSE06 on the channel's crystal in our DFT code (8 atoms): 26 s on 16 vCPUs (Intel Xeon).", "melt, quench and vibrations of the glass with PET-MAD, 6 runs (125 atoms): 1,807 to 3,124 s each on 4 vCPUs (AMD EPYC).", "r²SCAN relaxation of the glass in our DFT code, 5 runs (125 atoms): 89 to 434 s each on 16 vCPUs (AMD EPYC).", "levels of the glass in our DFT code, once with HSE06 and twice with dielectric-dependent PBE0, 5 runs (125 atoms): 281 to 481 s each on 16 vCPUs (AMD EPYC, Intel Xeon).", "r²SCAN relaxation of the glass in our DFT code, with no result: 279 s on 16 vCPUs (AMD EPYC).", "melt and quench of the insulator on the channel with PET-MAD, 10 runs (241 atoms): 1,400 to 1,699 s each on 16 vCPUs (AMD EPYC, Intel Xeon).", "r²SCAN relaxation of the stack in our DFT code, 10 runs (241 atoms): 78 to 253 s each on 16 vCPUs (AMD EPYC, Intel Xeon)."]}